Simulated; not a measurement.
{"formula": "Sn3Se2S", "space_group": "P-3m1", "property": "optical response and colour of a metal", "method": {"name": "r²SCAN+rVV10", "program": "dft", "known_error": "In our tests on 21 metals, its reflectance near 633 nm missed the measured one by 4 percentage points in the median, but by 19 to 28 in copper, TiN and AuAl₂, and in an earlier test by 38 in VN."}, "notes": ["The spectrum is that of independent particles, without local fields or spin–orbit coupling. The free electrons' damping isn't calculated, but taken as 0.1 eV. The transitions between bands are smeared by 0.1 eV, and their lifetimes, which would smooth peaks and dips, are left out.", "A reflectance is a flat surface's at normal incidence, and the colour is that of its mirror reflection in daylight. They and ε are means over polarisations. The film is free-standing and has that mean ε, and the sunlight is AM1.5G. The sphere is far smaller than the wavelength, and a value for a range is a mean over photon energy.", "The remaining notes are on the crystal's structure and ground state.", "The ground state's two gaps alone don't show whether spin–orbit coupling has inverted the bands."], "caution": "Some of these results are doubtful; see the notes after them.", "values": {"unscreened_plasma_energy_of_free_electrons_eV": null, "polarisation_of_plasmon_and_onset": "none, as they are those of the mean ε", "lowest_plasmon_eV": null, "interband_onset_eV": null, "reflectance_percent": {"450 nm": 67, "550 nm": 61, "633 nm": 59, "650 nm": 59}, "permittivity_at_633_nm": {"ε1": 18, "ε2": 37}, "interband_ε2": {"0.5 eV": 20, "0.75 eV": 17, "1 eV": 19, "1.25 eV": 23, "1.5 eV": 26, "2 eV": 38, "3 eV": 19, "5 eV": 4.8}, "colour_CIELAB": {"L*": 82, "a*": 0, "b*": -5, "C*": 5}, "sunlight_absorbed_by_an_opaque_piece_percent": 43, "daylight_through_a_10_nm_film_percent": 11, "width_of_hyperbolic_range_eV": 0.0, "absorption_of_a_small_sphere_in_water_um2_per_um3": {"400 to 700 nm": 8.2, "700 to 1350 nm": 2.3}, "mean_interband_ε2_from_800_to_2500_nm": 20}, "structure": {"cell": {"a": 4.182, "c": 10.251}, "sites": [["Sn", "1a", 0, 0, 0], ["Sn", "2d", "1/3", "2/3", 0.3423], ["Se", "2d", "1/3", "2/3", 0.8286], ["S", "1b", 0, 0, 0.5]], "relaxed_in": "r²SCAN+rVV10", "starting_structure": "a calculated one from the Open Quantum Materials Database"}, "ground_state": {"method": "r²SCAN+rVV10", "program": "dft", "energy_above_hull_meV_per_atom": 61, "magnetic_order": "none"}, "notes_on_the_results": {"notes": ["In this method it is a semimetal, whose few free carriers depend on how the Fermi level is smeared. Their plasma energy comes out about 0.5 eV, which is too rough to count as a value, and the plasmon gets none either.", "Up to 8 eV, the mean ε₂ of the transitions between bands has local peaks of 37 at 2.1 eV and 4.8 at 7.5 eV. It is already over 1 at 0.3 eV, the lowest energy that is looked at, so no onset is given.", "The absorption of a small sphere of it in water has no strong, clear peak between 0.5 and 5 eV, but rises to 100 μm² per μm³ by 5 eV. The sphere's plasmon needs ε₁ near −3.5 and a small ε₂.", "The remaining notes are on the crystal's structure and ground state.", "The ground state's bands, in r²SCAN+rVV10, touch or overlap only slightly, and that functional can close a real gap."]}, "run_times": {"this_property": ["r²SCAN+rVV10 single point with independent-particle optics (6 atoms, 243 k-points, 44 empty bands): 22 min on 4 vCPUs (AMD EPYC)."]}}